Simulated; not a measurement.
{"formula": "KCuZrS3", "space_group": "Cmcm", "property": "Seebeck coefficient against doping and temperature", "of": {"carriers": "electrons"}, "method": {"name": "Boltzmann equation at a constant relaxation time, on HSE06's bands with spin–orbit coupling, as our own script fitted them to its levels and r²SCAN's", "program": "The DFT code and BoltzTraP2 26.3.1", "known_error": "In our tests on 16 doped crystals with gaps under 1 eV in r²SCAN, it missed 66 measured coefficients by 20 μV/K in the median, and nine in ten by under 70. Our checks add no k-points between the lines that a note describes, so a value can occasionally be off by several times what they show, above all where many bands cross near an edge, as in a supercell."}, "notes": ["Each mass is that of one parabolic band with as many electrons and the same conductivity or Seebeck coefficient.", "While one sign of carrier conducts, the coefficient depends on how the relaxation time changes with energy, and not on its length. The second set of values has scattering in proportion to the density of states, which in doped crystals missed measurements by more, nearly always falling short, and sometimes had the wrong sign.", "The highest power factor is sought among the dopings of 10¹⁷ to 10²¹ per cm³ that give the coefficient the carriers' own sign, and leave the Fermi level within 0.5 eV of the gap.", "Doping only moves the Fermi level in the static crystal's bands, which is crude at 10²¹ per cm³. Phonon drag and polarons are left out, and whether the crystal can be so doped or so heated isn't calculated.", "The remaining notes are on the crystal's structure and ground state.", "r²SCAN puts Cu's and Ag's filled d levels too high, so such a compound's gap is typically 0.6 to 1.1 eV too narrow, and can close."], "caution": "Some of these results are doubtful; see the notes after them.", "structure": {"cell": {"a": 3.753, "b": 14.108, "c": 9.807}, "sites": [["K", "4c", 0, 0.2557, 0.25], ["Cu", "4c", 0, 0.5342, 0.25], ["Zr", "4a", 0, 0, 0], ["S", "4c", 0, 0.9368, 0.25], ["S", "8f", 0, 0.379, 0.5544]], "relaxed_in": "r²SCAN", "starting_structure": "a calculated one from the Materials Project"}, "values": {"net_doping_per_cm3": [1e+18, 1e+19, 1e+20, 1e+21], "seebeck_coefficient_microvolt_per_K": {"300 K": [-611, -414, -224, -66], "600 K": [-689, -491, -294, -104], "900 K": [-723, -526, -328, -130]}, "seebeck_coefficient_with_scattering_by_density_of_states_microvolt_per_K": {"300 K": [-543, -348, -176, -72], "600 K": [-663, -466, -274, -113], "900 K": [-712, -516, -320, -131]}, "seebeck_coefficient_by_axis_microvolt_per_K": {"a": {"300 K": [-615, -418, -227, -68], "600 K": [-692, -494, -297, -105], "900 K": [-724, -526, -328, -128]}, "b": {"300 K": [-510, -312, null, null], "600 K": [null, null, null, null], "900 K": [null, null, null, null]}, "c": {"300 K": [-580, -383, -191, -10], "600 K": [-647, -449, -252, -87], "900 K": [-714, -525, -331, -192]}}, "conductivity_over_relaxation_time_1e18_per_ohm_m_s": {"300 K": [0.035, 0.34, 3.4, 31], "600 K": [0.032, 0.32, 3.2, 30], "900 K": [0.031, 0.31, 3.1, 29]}, "conductivity_over_relaxation_time_by_axis_1e18_per_ohm_m_s": {"a": {"300 K": [0.096, 0.96, 9.5, 91], "600 K": [0.092, 0.92, 9.2, 88], "900 K": [0.089, 0.89, 8.8, 84]}, "b": {"300 K": [0.0024, 0.023, null, null], "600 K": [null, null, null, null], "900 K": [null, null, null, null]}, "c": {"300 K": [0.0054, 0.054, 0.5, 2.4], "600 K": [0.0037, 0.037, 0.35, 2.2], "900 K": [0.0031, 0.031, 0.3, 2.6]}}, "undoped_seebeck_coefficient_microvolt_per_K": {"900 K": null}, "undoped_seebeck_coefficient_with_scattering_by_density_of_states_microvolt_per_K": {"900 K": 462}, "undoped_seebeck_coefficient_by_axis_microvolt_per_K": {"a": {"900 K": -110}, "b": {"900 K": null}, "c": {"900 K": 827}}, "undoped_conductivity_over_relaxation_time_1e18_per_ohm_m_s": {"900 K": 0.0013}, "undoped_conductivity_over_relaxation_time_by_axis_1e18_per_ohm_m_s": {"a": {"900 K": 0.0033}, "b": {"900 K": null}, "c": {"900 K": 0.00071}}, "undoped_carriers_of_each_sign_per_cm3": {"900 K": 1.9e+16}, "fermi_level_above_the_conduction_band_bottom_eV": {"300 K": [-0.11, -0.05, 0.01, 0.14], "600 K": [-0.29, -0.17, -0.04, 0.14], "900 K": [-0.48, -0.3, -0.11, 0.12]}, "conductivity_mass_in_electron_masses": {"300 K": [0.82, 0.82, 0.83, 0.9], "600 K": [0.87, 0.87, 0.88, 0.93], "900 K": [0.92, 0.92, 0.92, 0.97]}, "seebeck_mass_in_electron_masses": {"300 K": [2.5, 2.5, 2.5, 2.2], "600 K": [2.3, 2.3, 2.3, 1.9], "900 K": [2.0, 2.0, 2.0, 1.7]}, "highest_power_factor_over_relaxation_time_1e10_W_per_m_K2_s": {"300 K": 20, "600 K": 40, "900 K": 54}, "doping_at_that_power_factor_per_cm3": {"300 K": 3e+20, "600 K": 4e+20, "900 K": 6e+20}, "seebeck_coefficient_at_that_power_factor_microvolt_per_K": {"300 K": -146, "600 K": -169, "900 K": -176}, "gap_of_these_bands_eV": 1.49}, "ground_state": {"method": "r²SCAN", "program": "dft", "energy_above_hull_meV_per_atom": 0, "magnetic_order": "none"}, "notes_on_the_results": {"notes": ["The bands are r²SCAN's, corrected by a fit to HSE06's own levels at 39 k-points. Near the edges the fit misses a point that is left out of it by about 4 meV, on average.", "The bands have a gap of 1.49 eV, against a gap of 0.85 eV in r²SCAN with spin–orbit coupling.", "Within 0.3 eV of their bottom, the conduction bands have minima at the zone-boundary point k = (0, 1, 0) (one valley) and at Γ (one valley, 0.02 eV higher). Here k is in the reciprocal axes of the conventional cell. Valleys with a barrier of under 15 meV between them count as one. Where two bands cross, the interpolation can make the crossing look like a valley.", "The sums count the calculated bands' states within 1.2 eV of the band edges, with BoltzTraP2's limit on the Fermi function's argument (fd._FD_XMAX) set to 60. For the second set, our script finds the mean squared velocity at each energy in bins of 0.005 meV, on up to eight randomly shifted k-meshes.", "BoltzTraP2 interpolated the bands from 457 k-points that symmetry leaves distinct, and misses further points near the edges by about 1 meV. The crystal's lattice planes lie up to 9.8 Å apart, so each k-point near a band edge was put on a line of 12 across the zone, at right angles to those planes. As a check, the sums were repeated with lines of half as many, and with a Fourier series that is smoother from one line to the next, each time with other random shifts. That changes the given tables of Seebeck coefficients and conductivities by 3% or less, with a coefficient's size taken as at least 86 μV/K and at most 500. Any that it changes by over 5%, or doesn't give, is null, as is an axis's coefficient wherever its conductivity is. So is any mass or power factor that rests on one, or itself changes by over 10%, or whose best doping isn't settled. The values along an axis are null wherever it conducts under 2% as well as the best, since the fit's errors of a few meV can exceed the bands' own dispersion along it.", "The undoped values hang on the gap, and the coefficient above all on the assumption that electrons and holes have the same relaxation time. At 900 K they hold only for a perfect crystal, since a real one's defects can outnumber so few carriers. At 300 and 600 K so few carriers cross the gap that they aren't given.", "The values without an axis are for grains of all orientations side by side. It can conduct under 5% as well along b and along c as it does at best, so the coefficient there is of little use, and a few carriers of the other sign can set it."]}, "run_times": {"this_property": ["r²SCAN+SOC single point with band energies, 5 runs (12 atoms, 80 k-points): from 13 s (bands at 9 k-points) to 45 s (bands at 101 k-points) on 16 vCPUs (AMD EPYC), summing to 2.6 min.", "Gaussian-process model of a hybrid's correction to the bands, 3 runs: 2 s each on 4 vCPUs (AMD EPYC), summing to 6 s.", "HSE06+SOC single point with band energies, 2 runs (12 atoms, 20 k-points, light settings): 82 s (bands at 18 k-points) and 89 s (bands at 12 k-points) on 16 vCPUs (AMD EPYC).", "r²SCAN+SOC single point with band energies, 2 runs (12 atoms, 80 k-points): 2.0 min (bands at 80 k-points) and 2.2 min (bands at 79 k-points) on 16 vCPUs (Intel Xeon).", "BoltzTraP2, band interpolation and Boltzmann transport, 3 runs (12 atoms, 9 bands): from 9 s to 12 s (both of those: 457 irreducible k-points) on 4 vCPUs (AMD EPYC), summing to 30 s.", "BoltzTraP2, band interpolation and search for valleys (12 atoms, 9 bands, 304 irreducible k-points): 2 s on 4 vCPUs (AMD EPYC).", "Together these used 2.6 vCPU-hours."]}}